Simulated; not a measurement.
{"formula": "LiAmW2O8", "space_group": "P2/c", "property": "effective masses", "method": {"name": "r²SCAN without spin–orbit coupling or phonons, as the bare bands' conductivity masses, averaged over each edge's carriers at 300 K", "program": "The DFT code and BoltzTraP2 26.3.1"}, "notes": ["A carrier's mass is the harmonic mean over directions.", "The distance to the next band is the least at one k-point, among the states within 0.1 eV of the edge.", "A density-of-states mass is that of one band with both spins which would hold as many carriers.", "The moments are held in their order, which a real crystal may have lost at 300 K. Another order, even of nearly the same energy, can halve or double a heavy mass.", "Values are capped at 50 mₑ. A heavier mass is only rough, and the interpolation's noise can make it far too light.", "In reality an actinide's 5f bands are much changed by spin–orbit coupling and by correlation, which are left out, so the figures for any edge that is made of them are only a rough guide.", "Coordinates of k are in the reciprocal axes of the conventional cell.", "The remaining notes are on the crystal's structure and ground state.", "Nearly all the compounds of Am from which the hull is built are copies of like elements' compounds, so a missing competing phase is likelier than usual.", "A partly filled 5f shell has several states in r²SCAN, and a calculation can end in one that is up to 0.1 eV per atom above the lowest, with another gap and another ranking of the magnetic orders. In our tests against measurement, r²SCAN bound trivalent americium too weakly, by about 0.8 eV for each Am atom, and tetravalent by 0.4. So it can make americium divalent where it really isn't.", "The ground state's moments on americium are the spins alone, without the orbital moments that spin–orbit coupling brings. In trivalent americium, the usual kind, the orbital moment cancels the spin, so americium may really have no moment.", "r²SCAN puts the filled 5f levels of americium too high and the empty ones too low, so the real gap may be much wider than r²SCAN's, as it was by 1.5 to 2 eV in our tests of three dioxides.", "The ground state's two gaps alone don't show whether spin–orbit coupling has inverted the bands.", "With spin–orbit coupling a gap in r²SCAN is usually too narrow, unless the bands are inverted, so it needn't be nearer the real one than the gap without.", "r²SCAN can choose the wrong magnetic order, or give one to a crystal that really has none."], "caution": "Some of these results are doubtful; see the notes after them.", "structure": {"cell": {"a": 4.949, "b": 6.124, "c": 11.002, "beta": 112.64}, "sites": [["Li", "2e", 0, 0.2155, 0.25], ["Am", "2f", 0.5, 0.6783, 0.25], ["W", "4g", 0.2668, 0.1711, 0.0221], ["O", "4g", 0.1431, 0.1062, 0.5929], ["O", "4g", 0.2179, 0.35, 0.1388], ["O", "4g", 0.295, 0.3573, 0.901], ["O", "4g", 0.3541, 0.08, 0.3875]], "relaxed_in": "r²SCAN", "starting_structure": "a guess, made by putting other elements into another crystal's structure, with its cell estimated from like compounds, by learned potentials and a fit to DFT's volumes"}, "values": {"electron_mass_mₑ": 3.8, "electron_masses_by_direction_mₑ": {"at 11° from c": 2.0, "along b": 4.2, "at 11° from the normal to the bc plane": 14}, "electron_density_of_states_mass_mₑ": 2.7, "effective_density_of_conduction_states_at_300_K_per_cm3": 1.1e+20, "conduction_bottom_at": "zone-boundary point k = (0.5, 0, 0)", "distance_to_the_next_conduction_band_of_its_spin_eV": 0.14, "distance_to_the_conduction_bottom_of_the_other_spin_eV": 1.41, "hole_mass_mₑ": 15, "hole_masses_by_direction_mₑ": {"at 20° from [101]": 9.7, "along b": 12, "at 24° from a": "over 50"}, "hole_density_of_states_mass_mₑ": 7.1, "effective_density_of_valence_states_at_300_K_per_cm3": 4.8e+20, "valence_top_at": "zone-boundary point k = (0, 0.5, 0)", "distance_to_the_next_valence_band_of_its_spin_eV": 0.0, "distance_to_the_valence_top_of_the_other_spin_eV": 2.28}, "ground_state": {"method": "r²SCAN", "program": "dft", "energy_above_hull_meV_per_atom": 10, "magnetic_order": "ferromagnetic", "kind_of_order_is_decided_in_this_method": false}, "notes_on_the_results": {"notes": ["Holes, whose edge lies at the zone-boundary point k = (0, 0.5, 0): 9.72 mₑ at 20° from [101], 11.9 along b and 80 at 24° from a, with a harmonic mean of 15.1. Their density-of-states mass, that of one band with both spins which would hold as many carriers as all their valleys do, is 7.12 mₑ. At the edge's own wavevector, the next band of its spin lies 0.14 eV lower. Among the states within 0.1 eV of the edge, that vertical distance falls to zero. The other spin's edge lies about 2.28 eV lower.", "The gap of these bands, 0.41 eV, is well under HSE06's, 2.92, so their edges may be other states than the real ones, or have other shapes.", "The remaining notes are on the crystal's structure and ground state.", "The crystal lies 10 meV per atom above another structure of this formula, one built by analogy with a form of LiSmW₂O₈, in space group P-1.", "The magnetic order is undecided, since the lowest states are too close to rank with confidence.", "The gap depends on the order: in r²SCAN and on the same k-points, another state, with opposed spins and no net moment, has a gap that is 0.18 eV wider."], "on_the_method": {"known_error": "We have no test on magnets or on bands as narrow as its electrons' and holes', whose masses depend strongly on the functional, and whose real carriers often hop as small polarons."}}, "run_times": {"this_property": ["r²SCAN single point with band energies, 5 runs (24 atoms, 160 k-points, spin-polarised): from 1.9 min (bands at 145 k-points) to 3.5 min (bands at 320 k-points) on 16 vCPUs (Intel Xeon), summing to 13 min.", "BoltzTraP2, band interpolation and Boltzmann transport (24 atoms, 9 bands, 451 irreducible k-points): 8 s on 4 vCPUs (AMD EPYC).", "Together these used 3.5 vCPU-hours."]}}